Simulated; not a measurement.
{"formula": "BaTb2S4", "space_group": "Pnma", "property": "point defect", "of": {"defect": "Ba on Tb's site", "site": ["Tb", "4c", 0.0697, 0.25, 0.392]}, "method": {"name": "r²SCAN+rVV10 supercell at one k-point, searched from several starting structures in PBEsol, corrected for its size, and set against HSE06's band edges", "program": "VASP 6.6.1, with our DFT code for the band edges and the permittivity, and pydefect 0.10.1 for the correction", "known_error": "This sort of defect wasn't checked systematically, but donors' levels deeper than 0.1 eV were 0.4 eV from measured ones on average, and anion vacancies' 0.6 eV, and localised holes were up to 0.8 eV too deep; formation energies were 0.5 eV off for Schottky and Frenkel pairs, nearly all in halides, and a like calculation of neutral oxygen vacancies was 0.8 eV off."}, "notes": ["The remaining notes are on the crystal's structure and ground state.", "Tb is calculated as trivalent, with its 4f electrons held in the core, so their moment and levels are left out. Its PAW file is pslibrary's, regenerated with an added f projector that was set by agreement with VASP.", "The gap in r²SCAN+rVV10 is usually too narrow, but the 4f levels that are left out, above all Pr's and Tb's, can really lie inside a wide gap, and make the real one narrower still."], "caution": "Some of these results are doubtful; see the notes after them.", "structure": {"cell": {"a": 12.22, "b": 4.044, "c": 14.525}, "sites": [["Ba", "4c", 0.2432, 0.25, 0.1614], ["Tb", "4c", 0.0697, 0.25, 0.392], ["Tb", "4c", 0.0781, 0.25, 0.8979], ["S", "4c", 0.0808, 0.25, 0.5781], ["S", "4c", 0.2916, 0.25, 0.8345], ["S", "4c", 0.3737, 0.25, 0.5229], ["S", "4c", 0.4791, 0.25, 0.2827]], "relaxed_in": "r²SCAN+rVV10", "starting_structure": "a calculated one from the Materials Project"}, "values": {"host_band_gap_eV": 2.58, "stable_charges": [0, -1], "further_charges_may_be_stable": true, "transition_levels": [{"charges": "0/-1", "above_valence_band_eV": 0.54, "below_conduction_band_eV": 2.04, "kind": "hole localised at the defect"}], "formation_energy_with_fermi_level_at_valence_band_top_eV": {"+1": 2.09, "0": 1.55, "-1": 2.09}, "formation_energy_with_fermi_level_in_mid_gap_eV": 0.8, "growth_for_these_energies": {"favours_the_defect": "most", "chemical_potentials_from_elements_at_0_K_eV": {"Ba": -4.7, "Tb": -6.04}, "in_equilibrium_with": ["solid BaS from the Materials Project", "solid BaS₃ from the Materials Project"]}, "opposite_growth": {"chemical_potentials_from_elements_at_0_K_eV": {"Ba": -2.64, "Tb": -2.09}, "in_equilibrium_with": ["solid Tb₂S₃ from the Materials Project", "solid Tb₅S₆ from OQMD"], "adds_to_formation_energy_eV": 1.88}, "unpaired_electrons_outside_4f_shells": {"0": 1, "-1": 0}, "capture_of_a_carrier": {"charge_before": 0, "captures": "electron", "zero_phonon_line_eV": 2.04, "relaxation_energy_eV": 0.64, "mean_phonon_energy_meV": 28, "huang_rhys_factor": 22.5, "classical_barrier_to_nonradiative_capture_eV": 0.78, "emission_peak_if_radiative_eV": 1.41, "emission_width_at_300_K_eV": 0.45}}, "ground_state": {"method": "r²SCAN+rVV10", "program": "our DFT code", "energy_above_hull_meV_per_atom": 0, "magnetic_order_without_4f_moments": "none"}, "notes_on_the_results": {"notes": ["Charges from +1 to −1 were calculated, in a supercell of 84 atoms whose images lie 12.1 Å apart. There, at one mean-value k-point, away from Γ, VASP relaxed ten defect structures with PBEsol, and then, with r²SCAN+rVV10, the best at each charge that the defect held. A relaxation stops, often at its first step in the second functional, once it is predicted to gain under 4 meV more in the first or 8 meV in the second, and that gain is counted. One that runs out of steps may have up to 50 meV left. The size correction (after Kumagai and Oba) uses a static permittivity of 13.7 to 15.5 by axis. Of two sites it is on the one that is lowest at a charge of −1, by 0.29 eV in PBEsol. Its other charges were started only there, and on another site its levels may differ.", "Aligned by the mean electrostatic potential, HSE06's valence-band top lies 0.36 eV below r²SCAN+rVV10's, and its conduction-band bottom 0.18 eV above r²SCAN+rVV10's, whose gap is 2.04 eV with the supercell's settings. The 4f electrons of Tb are held in the core, so any band edge, level or trapping that they would bring is left out. Unless it is said below, a deep level stays put while those edges move, so its depth changes by that edge's shift.", "At the level (0/−1) the hole is localised on a pair of S that were 3.42 Å apart. Its energy is taken from the orbital that it empties, in the distorted cell with that orbital filled, since r²SCAN would spread it out, and moves with the valence-band top from r²SCAN to HSE06. It isn't known whether the defect can turn positive, since no starting structure put a second hole into the first one's distortion.", "At a charge of −1, it has 6 S at 2.94 to 3.12 Å, where Tb had 6 S at 2.71 to 2.77 Å, and lies 0.4 Å off the site. At a charge of 0 the defect has the localised hole. It is shared by two S, which close from 3.42 to 3.02 Å and hold 41% and 27% of its orbital.", "At a charge of +1 it or the atoms near it can rearrange, but the best such structure that was found misses being stable by 0.54 eV where it comes nearest: it has 6 S at 2.84 to 3.16 Å, where Tb had 6 S at 2.71 to 2.77 Å, and lies 0.7 Å off the site, and 3 S atoms have moved 0.7 to 0.9 Å off their sites, and two S have formed a bond of 2.14 Å.", "At a charge of 0 the defect can capture an electron from the conduction-band bottom, which frees 2.04 eV. The atoms then move, by 4.1 amu^½ Å in mass-weighted distance, and give 0.64 eV to phonons, so the emission peaks at 1.41 eV. Of that relaxation, 0.14 eV is the correction for the cell's size, mostly for the ions' polarisation beyond it. The motion and its forces are only those within the cell. By the forces that set off that motion, the phonons' mean energy is 28 meV, and so the Huang–Rhys factor is 23. That makes the band 0.32 eV wide at half its height in the cold, and 0.45 eV at 300 K. The two states' parabolas cross 0.78 eV up, which is the classical barrier to capture without light. Any error in HSE06's gap passes into these energies. Stiff modes rule the phonons' mean energy, so the Huang–Rhys factor is a lower bound. In our tests in GaN, this method's emission peaks were 0.15 to 0.9 eV too low.", "With the Fermi level less than 0.49 eV below the conduction-band bottom its energy is below zero, so it would form until it had pushed the Fermi level back.", "Only the nearest neighbours are listed, so longer bonds may be left out. HSE06 often makes so wide a gap too narrow, by a few tenths of an eV or, in the widest, by over 2 eV, so levels may lie further from one edge or both than is given, and one just inside the true gap may be missed. The edges' error also passes into the formation energies of charged states, and of those with a shallow or localised carrier."]}, "run_times": {"this_property": ["Our DFT code, r²SCAN single point (28 atoms, 12 k-points): 29 s on 4 vCPUs (Intel Xeon).", "Our DFT code, r²SCAN single point (28 atoms, 81 k-points): 12 s on 16 vCPUs (Intel Xeon).", "Our DFT code, r²SCAN single point with band energies (28 atoms, 12 k-points, bands at 45 k-points): 22 s on 16 vCPUs (Intel Xeon).", "Our DFT code, r²SCAN single point with band energies, 2 runs (28 atoms, bands at 4 k-points): 35 s (24 k-points) and 40 s (12 k-points) on 4 vCPUs (Intel Xeon).", "Our DFT code, HSE06 single point (28 atoms, 12 k-points): 2.6 min on 32 vCPUs (Intel Xeon).", "Our DFT code, r²SCAN DFPT Γ-point phonons, permittivity and Born charges with their ground state (28 atoms, 24 k-points, 160-point k-mesh for the field's response in a reduced basis): 34 min on 16 vCPUs (Intel Xeon).", "pydefect, finite-size charge corrections, 15 runs: 2 to 3 s each on 4 vCPUs (AMD EPYC), summing to 37 s.", "Its runs, timed or not, include those on the perfect crystal, and any on an element, but not those behind its hull of competing phases."]}}